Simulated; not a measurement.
{"material": "amorphous Si₉₁Sc₉ oxide", "family": "silicate, aluminate and oxynitride glasses", "design": {"Al": 0, "Mg": 0, "Sr": 0, "La": 0, "Y": 0, "Sc": 9, "Ta": 0, "Ti": 0, "nitrogen": 0}, "nominal_atomic_percent": {"Si": 30.8, "Sc": 3.05, "O": 66.16}, "method": "A learned potential (a NEP fitted to r²SCAN) cooled 16 melts of about 399 atoms from 4128 K at 7 K/ps in LAMMPS. Anions were kept from pairing in the melts, and any percentage of N in the name is of the anions. The densities and neighbours are the potential's, at 300 K, over the 16 that stayed amorphous. The mean coordination counts the anions around a cation, which lie within 2.75 Å of Sc and 2.1 Å of Si. The neighbours are counted in the same way. The rest are means over small cells, which the potential quenched faster. r²SCAN in the DFT code relaxed the atoms without spin, in a cell whose volume the potential had set, and HSE06 was run on the result. A gap lies between a cell's highest filled and lowest empty levels at Γ, so tail and defect states count. The formation energy is from the elements' crystals and O₂ and N₂ molecules, with no correction. The quench is many orders of magnitude faster than any real melt's, and the glass has no hydrogen or pores, so a deposited film may be denser or lighter. This composition may crystallise or unmix when it is really melted.", "check_against_measurements": {"summary": "This method's density was compared with 56 measurements on bulk silicate, aluminate and oxynitride glasses, of which 23 were new after the potential's last refit. It was 4% low on average and 11% low at worst, in the only glass with Ta, and a change between two glasses was off by 3.7% (root mean square). Only one glass had Ti, and every one with nitrogen also had Mg, Sr, Sc, Y or La. The number density is the same quantity over the known mean mass, so it has the same errors. No deposited film was compared, and nor was any gap, formation energy or coordination number.", "properties": {"density": {"bar": "met", "least_change_taken_as_resolved": "8%"}, "number density": {"bar": "met", "least_change_taken_as_resolved": "8%"}}}, "density_g_per_cm3": {"mean": 2.283, "standard_error": 0.01}, "atoms_per_nm3": {"mean": 66.728, "standard_error": 0.304}, "mean_coordination": {"mean": 4.081, "standard_error": 0.005}, "formation_energy_ev_per_atom": {"mean": -2.945, "standard_error": 0.013}, "r2scan_gap_ev": {"mean": 5.027, "standard_error": 0.154}, "hse06_gap_ev": {"mean": 6.225, "standard_error": 0.168}, "each_glass_density_g_per_cm3": [2.312, 2.316, 2.351, 2.238, 2.227, 2.215, 2.324, 2.347, 2.261, 2.293, 2.284, 2.31, 2.257, 2.269, 2.261, 2.26], "neighbours": {"Sc": {"O": {"number": 4.876, "distance_angstrom": 2.121}}, "Si": {"O": {"number": 4.002, "distance_angstrom": 1.625}}}, "small_cells": {"asked": 6, "relaxed": 6, "with_hse06": 6, "whose_relaxation_ended_early": 0, "with_crystalline_order": 0}, "run_times": ["a learned potential's quench at 7 K/ps in LAMMPS, 4 melts to a run, 4 runs (399 atoms): 3,939 to 4,298 s each on 4 vCPUs (AMD EPYC).", "a learned potential's quench of 6 small cells in LAMMPS (80 atoms): 202 s on 4 vCPUs (AMD EPYC).", "r²SCAN relaxation, 6 runs (80 to 82 atoms): 20 to 46 s each on 16 vCPUs (AMD EPYC, Intel Xeon).", "r²SCAN single point, 6 runs (80 to 82 atoms): 6 to 11 s each on 16 vCPUs (AMD EPYC, Intel Xeon).", "HSE06 single point, 6 runs (80 to 82 atoms): 11 to 22 s each on 16 vCPUs (AMD EPYC, Intel Xeon)."]}